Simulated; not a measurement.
{"film": "amorphous Si₃N₄", "guest": "W", "method": "Plane-wave PAW DFT in our DFT code, at Γ, in fixed periodic cells with one added atom of the guest. Many starts were proposed by a learned potential, and r²SCAN found every structure here, with a cutoff of 330 eV, coarse grids and a held total spin. Energies are single points at those structures, with a free spin and the program's search for lower electronic states, in r²SCAN, r²SCAN+rVV10 and PBEsol at 570 eV, and in HSE06 and DD-PBE0 at 510 eV. (The cutoffs are smooth, and the program's warnings quote their upper ends, 10% higher.) Another method may prefer another site, spin or path than r²SCAN's. DD-PBE0 is PBE0 with 1/ε∞ of exact exchange, here 0.24. A full shell with a wide gap was tested for a magnetic state only in r²SCAN. There is no spin–orbit coupling, and no thermal or zero-point term. A cell's highest filled and lowest empty Kohn–Sham levels are given where they lie at the guest, shifted for its images, which can put them outside the gap.", "cells": "The film is modelled by 6 periodic cells, with no surface, which were chosen from 32 for a low energy, a wide gap and few dangling bonds. First learned NEP potentials quenched them from the melt at a median rate of about 20 K/ps and a chosen density, with springs against gas molecules, and the learned PET-MAD-S 1.6 annealed those. r²SCAN, in an earlier build of our DFT code, then aged each by keeping whichever of over 100 local disturbances lowered it, and r²SCAN+rVV10 relaxed it to zero stress. This record uses 4 of them.", "check_against_measurements": "We found no measured energy of solution or charge level to check these against. Ten ions' bonds in silica, two silicate glasses and As₂Se₃ were a mean of 3.7% from those in X-ray absorption, and mostly too long, which missed our mark of 3%. The measured ions have compensating charges nearby, which these lack, and six are in a glass of another composition.", "known_errors": "Cells scatter by a median 0.14 eV, and in 10 trials another seed's first search moved the stablest energy by a mean of 0.15 eV (each about 6% of a typical one), and at worst by 0.65 eV. In cells four times as large, 9 energies at charge +1 moved by a mean of 0.02 eV (about 1%), 16 at +2 by 0.10 eV (2%), and 10 at higher charges by 0.25 eV (5%), and at worst by 0.53 eV. About a tenth of charged sites have a potential that is centred away from the guest, and can be further off. VASP's r²SCAN, at the same structures, differed from 21 energies of solution by a mean of 0.04 eV (1.5%). A search twice as hard found a site over 0.1 eV lower for 16 of 81 charges, and ended that much higher for 3. Real films have rarer and deeper sites, and other defects, than a few small cells do, and their density may differ.", "film_alone": {"atoms_in_a_cell": {"N": 64, "Si": 48}, "density_g_per_cm3": 3.08, "r²SCAN_permittivity_at_Γ_as_a_median_of_three_cells": {"static": 8.44, "optical": 4.11}, "gap_at_Γ_eV": {"r²SCAN": 3.44, "r²SCAN+rVV10": 3.4, "PBEsol": 2.91, "HSE06": 4.31, "DD-PBE0": 4.98}, "flaws_summed_over_these_cells": {"N with 4 bonds": 14, "N with 2 bonds": 8, "Si with 5 bonds": 6}}, "definitions": "An energy of solution is that of moving one atom from its own crystal (bcc W, relaxed in each semilocal method on a dense mesh), or from the vacuum, to the lowest site found in a cell. Any electrons go to or from the middle of that method's gap. A real contact sets another Fermi level, and each eV higher adds the charge × 1 eV, so a negative energy needn't mean that the metal dissolves. A charge is the whole cell's, and needn't be the guest's oxidation state. Its images are corrected by Kumagai and Oba's scheme. Charges from 0 to +4 were tried. A learned potential relaxed over 100 starts in a cell, in its voids and its bonds, and at each charge r²SCAN relaxed the lowest few and some others. The guest replaces no atom, so a slow reaction with the film could end lower. A charge has values only if r²SCAN leaves no loose electron, hole or spin in the film in at least half of the cells, though the film's own bonds may take up or give a pair of electrons. A level under 0 or over the gap lies in a band. Two of the film's atoms count as bonded up to 0.33 Å over their covalent radii's sum, unless both are Si, Ge, B or P and they share two or more N, O or C neighbours. A bond is listed as broken or made only if their distance also changes by over 0.5 Å, and a metal's contacts with metals, Si or Ge aren't listed.", "stablest_charge_at_mid-gap": {"r²SCAN": "0", "r²SCAN+rVV10": "0", "PBEsol": "0", "HSE06": "0", "DD-PBE0": "0"}, "its_mean_energy_of_solution_eV": {"from_its_crystal": {"r²SCAN": 3.25, "r²SCAN+rVV10": 3.17, "PBEsol": 3.08}, "from_the_free_atom": {"r²SCAN": -4.67, "r²SCAN+rVV10": -5.18, "PBEsol": -6.07, "HSE06": -4.5, "DD-PBE0": -4.53}}, "references'_moments_μB": {"the_free_atom": 6.0}, "mean_charge_levels_over_the_valence_edge_eV": {"r²SCAN": {"+4/+3": 0.11, "+3/+2": 0.49, "+2/+1": 1.29, "+1/0": 1.4}, "r²SCAN+rVV10": {"+4/+3": 0.09, "+3/+2": 0.49, "+2/+1": 1.27, "+1/0": 1.44}, "PBEsol": {"+4/+3": -0.06, "+3/+2": 0.32, "+2/+1": 1.14, "+1/0": 1.25}, "HSE06": {"+4/+3": 0.85, "+3/+2": 1.02, "+2/0": 1.91}, "DD-PBE0": {"+4/+3": 1.18, "+3/+2": 1.36, "+2/0": 2.25}}, "methods_agree_on": {"the_stablest_charge": true, "the_sign_from_its_crystal": true, "the_sign_from_the_free_atom": true}, "by_charge": {"0": {"mean_from_its_crystal_eV": {"r²SCAN": 3.25, "r²SCAN+rVV10": 3.17, "PBEsol": 3.08}, "mean_from_the_free_atom_eV": {"r²SCAN": -4.67, "r²SCAN+rVV10": -5.18, "PBEsol": -6.07, "HSE06": -4.5, "DD-PBE0": -4.53}, "r²SCAN_lowest_sites": {"cell 1": {"from_its_crystal_eV": 3.05, "film's_bonds_changed": {"broken": {"Si–N": 6}, "made": {"Si–N": 5, "Si–Si": 1}}, "neighbours_Å": "N 1.75, N 2.10, Si 2.31, N 2.33, Si 2.49", "guest's_Bader_charge_e": 1.12, "cell's_moment_μB": 0, "highest_filled_level": {"over_the_film's_valence_edge_eV": 1.37, "share_on_the_guest": 0.53}, "lowest_empty_level": {"over_the_film's_valence_edge_eV": 3.12, "share_on_the_guest": 0.41}, "atoms_within_3.6_Å_of_the_guest_xyz": "N 1.42 -0.01 1.02; N -1.70 -1.19 0.30; Si 0.91 -1.91 -0.92; N -1.83 1.40 -0.36; Si 1.38 1.15 -1.72; Si -1.02 1.87 -1.84; Si -2.80 -0.13 -0.36; N -0.97 0.28 -2.79; Si 2.83 0.83 0.57; Si -1.50 -2.84 0.50; N 2.62 -1.69 -1.06; N -0.04 0.93 3.23; N 0.49 2.63 -2.12; N 0.07 -3.44 -0.34; N 2.95 1.51 -1.07; N 0.38 -2.34 -2.67; N 1.79 0.04 -3.12"}, "cell 2": {"from_its_crystal_eV": 2.95, "film's_bonds_changed": {"broken": {"Si–N": 3}}, "neighbours_Å": "N 2.12, N 2.16, N 2.22, N 2.39, Si 2.39, Si 2.50, Si 2.52, N 2.57", "guest's_Bader_charge_e": 0.98, "cell's_moment_μB": 0, "highest_filled_level": {"over_the_film's_valence_edge_eV": 0.5, "share_on_the_guest": 0.27}, "lowest_empty_level": {"over_the_film's_valence_edge_eV": 2.56, "share_on_the_guest": 0.46}, "atoms_within_3.6_Å_of_the_guest_xyz": "N -0.34 -2.03 -0.48; N 1.24 1.58 -0.80; N -1.61 1.51 0.24; N 0.98 1.09 1.88; Si -1.91 -1.34 -0.52; Si 1.03 -0.86 -2.11; Si -1.23 0.39 -2.17; N 1.94 -1.46 0.84; Si 0.57 -2.61 0.85; Si 2.36 0.06 1.67; N -0.38 -1.99 2.15; Si 2.80 0.92 -1.03; N 0.01 -0.14 -3.29; Si -2.70 1.22 1.48; Si -0.22 1.07 3.16; N -2.50 -0.83 -2.06; Si 1.04 3.18 -0.31; N 2.78 -0.57 -1.91; Si -1.82 2.83 -0.86; N -1.68 2.05 -2.39"}, "cell 3": {"from_its_crystal_eV": 4.05, "film's_bonds_changed": {"broken": {"Si–N": 2}, "made": {"Si–Si": 1}}, "neighbours_Å": "N 2.06, N 2.11, N 2.18, N 2.23, N 2.80, N 2.90", "cell's_moment_μB": 2.0, "guest's_Hirshfeld_moment_μB": 1.5, "highest_filled_level": {"over_the_film's_valence_edge_eV": 0.79, "share_on_the_guest": 0.51}, "lowest_empty_level": {"over_the_film's_valence_edge_eV": 2.06, "share_on_the_guest": 0.54}, "atoms_within_3.6_Å_of_the_guest_xyz": "N 1.54 -0.49 1.28; N -0.90 0.20 1.90; N -2.08 -0.61 -0.28; N -0.55 0.19 -2.16; Si -1.52 -2.18 -0.32; Si 0.80 1.50 -2.09; Si 0.61 0.03 2.65; N -0.45 -2.55 1.04; N 1.60 -1.42 -1.96; Si 0.04 -1.37 -2.63; Si -3.18 0.63 -0.37; N -0.83 -2.57 -1.85; Si -2.45 0.68 2.40; Si -1.67 1.26 -2.86"}, "cell 4": {"from_its_crystal_eV": 2.96, "film's_bonds_changed": {"broken": {"Si–N": 5}, "made": {"Si–N": 3}}, "neighbours_Å": "N 2.07, N 2.08, Si 2.36, N 2.41, N 2.41, Si 2.57, N 2.75", "guest's_Bader_charge_e": 1.17, "cell's_moment_μB": 2.0, "guest's_Hirshfeld_moment_μB": 1.41, "highest_filled_level": {"over_the_film's_valence_edge_eV": 1.25, "share_on_the_guest": 0.54}, "lowest_empty_level": {"over_the_film's_valence_edge_eV": 2.72, "share_on_the_guest": 0.47}, "atoms_within_3.6_Å_of_the_guest_xyz": "N -1.25 0.99 -1.31; N 1.45 -1.48 0.12; Si -1.10 -1.84 0.99; N 1.88 1.38 0.58; N -1.60 1.15 1.38; Si -1.33 -0.98 -1.96; N 1.02 -0.22 2.55; Si -2.34 1.84 -0.29; Si 1.92 -1.48 1.77; Si 1.52 1.41 2.22; Si 2.03 -2.30 -1.24; N -1.30 -1.50 2.69; Si -1.97 0.11 2.72; N 2.27 1.41 -2.13; Si 2.63 2.20 -0.65; N -2.64 -2.28 0.36; Si -1.14 1.84 -2.82; Si -1.24 2.80 1.90"}}}, "+1": {"mean_from_its_crystal_eV": {"r²SCAN": 3.57, "r²SCAN+rVV10": 3.44, "PBEsol": 3.28}, "mean_from_the_free_atom_eV": {"r²SCAN": -4.35, "r²SCAN+rVV10": -4.92, "PBEsol": -5.86, "HSE06": -4.22, "DD-PBE0": -4.26}, "r²SCAN_lowest_sites": {"cell 1": {"from_its_crystal_eV": 3.6, "charge_correction_in_that_eV": 0.14, "film's_bonds_changed": {"broken": {"Si–N": 9}, "made": {"Si–N": 7, "Si–Si": 1}}, "neighbours_Å": "N 2.01, N 2.10, N 2.18, N 2.21, N 2.35, Si 2.36, N 2.44", "cell's_moment_μB": 1.0, "guest's_Hirshfeld_moment_μB": 0.73, "highest_filled_level": {"over_the_film's_valence_edge_eV": 0.81, "share_on_the_guest": 0.51}, "lowest_empty_level": {"over_the_film's_valence_edge_eV": 1.96, "share_on_the_guest": 0.56}, "atoms_within_3.6_Å_of_the_guest_xyz": "N 0.57 0.92 1.70; N 1.97 -0.69 0.17; N -1.36 0.68 -1.56; N -1.75 -0.50 1.26; N -0.23 -1.63 -1.68; Si 0.86 2.08 -0.72; N 1.35 0.83 -1.85; Si 2.62 -0.26 -1.36; Si -0.98 -0.48 -2.78; Si 2.26 1.56 1.64; Si -3.01 0.60 0.98; Si -0.78 -3.03 -0.85; Si -0.57 1.90 2.57; N -0.70 -3.06 0.86; N -2.04 2.28 1.29; N 2.38 2.36 0.08; Si -1.95 -2.16 1.68; Si 3.06 -1.16 1.39; Si -3.01 0.45 -1.86; N -0.12 3.50 -0.76"}, "cell 2": {"from_its_crystal_eV": 3.57, "charge_correction_in_that_eV": 0.21, "film's_bonds_changed": {"broken": {"Si–N": 3}, "made": {"Si–N": 1}}, "neighbours_Å": "N 1.95, N 2.11, N 2.18, N 2.29, Si 2.30, Si 2.65", "guest's_Bader_charge_e": 0.92, "cell's_moment_μB": 1.0, "guest's_Hirshfeld_moment_μB": 0.7, "highest_filled_level": {"over_the_film's_valence_edge_eV": 0.76, "share_on_the_guest": 0.4}, "lowest_empty_level": {"over_the_film's_valence_edge_eV": 2.09, "share_on_the_guest": 0.52}, "atoms_within_3.6_Å_of_the_guest_xyz": "N -0.08 -1.74 -0.88; N -1.83 0.70 -0.79; N 0.74 2.05 0.04; N 1.79 -0.35 1.39; Si -1.76 -0.87 1.20; Si 0.56 -1.51 2.10; Si 0.30 -1.32 -2.46; N -0.52 0.12 -3.03; Si -0.78 -3.02 -0.05; Si -0.31 2.88 1.21; N 2.00 -1.19 -2.11; Si 1.98 1.32 2.15; N -1.07 -1.16 2.82; Si 1.67 2.40 -1.40; Si -1.88 1.04 -2.43; Si -2.94 1.35 0.34; N -2.28 -2.37 0.43; N 0.41 2.05 2.61; N -2.01 2.62 0.97; N -3.13 0.06 1.45; N 1.81 1.34 -2.77"}, "cell 3": {"from_its_crystal_eV": 3.88, "charge_correction_in_that_eV": 0.25, "film's_bonds_changed": "none", "neighbours_Å": "N 2.08, N 2.18, N 2.21, Si 2.50, N 2.52, N 2.80", "guest's_Bader_charge_e": 1.06, "cell's_moment_μB": 1.0, "guest's_Hirshfeld_moment_μB": 0.73, "highest_filled_level": {"over_the_film's_valence_edge_eV": 0.6, "share_on_the_guest": 0.56}, "lowest_empty_level": {"over_the_film's_valence_edge_eV": 2.05, "share_on_the_guest": 0.48}, "atoms_within_3.6_Å_of_the_guest_xyz": "N 1.30 -0.73 1.45; N -2.13 -0.44 0.16; N -0.89 0.16 -2.01; Si 0.50 1.46 -1.97; N 1.30 -1.37 -1.67; Si -1.66 -2.04 -0.02; Si 0.04 -0.96 2.56; Si -0.27 -1.40 -2.36; N -0.84 0.54 2.62; N -0.71 -2.43 1.69; N -1.14 -2.61 -1.58; Si -3.38 0.67 -0.06; N 1.92 2.32 -1.72; Si -2.00 1.24 -2.65"}, "cell 4": {"from_its_crystal_eV": 3.24, "charge_correction_in_that_eV": 0.37, "film's_bonds_changed": {"broken": {"Si–N": 5}, "made": {"Si–N": 4}}, "neighbours_Å": "N 1.97, N 2.05, N 2.22, N 2.40, Si 2.45, Si 2.67, N 2.90", "guest's_Bader_charge_e": 1.5, "cell's_moment_μB": 1.0, "guest's_Hirshfeld_moment_μB": 0.73, "highest_filled_level": {"over_the_film's_valence_edge_eV": 0.25, "share_on_the_guest": 0.53}, "lowest_empty_level": {"over_the_film's_valence_edge_eV": 1.46, "share_on_the_guest": 0.55}, "atoms_within_3.6_Å_of_the_guest_xyz": "N -1.26 0.94 -1.19; N 1.28 -1.59 0.21; N 1.72 1.24 0.65; N -1.64 1.02 1.42; Si -1.13 -1.92 1.03; Si -1.42 -1.17 -1.93; N 0.99 -0.33 2.71; Si 1.43 1.29 2.32; Si -2.44 1.79 -0.25; Si 1.84 -1.58 1.88; N 2.16 1.28 -2.04; Si 1.93 -2.42 -1.15; Si 2.55 2.09 -0.57; N -1.33 -1.58 2.72; Si -2.03 0.00 2.79; Si -1.20 1.70 -2.76; N 1.88 -1.44 -2.62; N -0.78 -0.30 -3.44; N -2.67 -2.34 0.40; Si -1.31 2.68 1.97"}}}, "+2": {"mean_from_its_crystal_eV": {"r²SCAN": 4.01, "r²SCAN+rVV10": 3.87, "PBEsol": 3.59}, "mean_from_the_free_atom_eV": {"r²SCAN": -3.92, "r²SCAN+rVV10": -4.48, "PBEsol": -5.55, "HSE06": -4.01, "DD-PBE0": -4.05}, "r²SCAN_lowest_sites": {"cell 1": {"from_its_crystal_eV": 4.54, "charge_correction_in_that_eV": 0.68, "film's_bonds_changed": {"broken": {"Si–N": 9}, "made": {"Si–N": 7, "Si–Si": 1}}, "neighbours_Å": "N 1.99, N 2.03, N 2.11, N 2.12, N 2.33, Si 2.42, N 2.48", "guest's_Bader_charge_e": 1.87, "cell's_moment_μB": 0, "lowest_empty_level": {"over_the_film's_valence_edge_eV": 0.8, "share_on_the_guest": 0.53}, "atoms_within_3.6_Å_of_the_guest_xyz": "N 0.57 0.99 1.63; N 1.91 -0.67 0.14; N -1.33 0.66 -1.50; N -1.71 -0.50 1.16; N -0.19 -1.61 -1.67; Si 0.90 2.11 -0.78; N 1.36 0.85 -1.89; Si -0.94 -0.47 -2.79; Si 2.63 -0.24 -1.41; Si -3.01 0.63 0.94; Si 2.27 1.62 1.61; N -0.69 -3.05 0.83; Si -0.76 -3.03 -0.88; Si -0.58 1.97 2.55; N -2.04 2.29 1.26; Si -1.94 -2.16 1.64; N 2.40 2.37 0.04; Si 3.05 -1.14 1.37; Si -2.99 0.46 -1.88; N -0.11 3.50 -0.78"}, "cell 2": {"from_its_crystal_eV": 4.02, "charge_correction_in_that_eV": 0.78, "film's_bonds_changed": {"broken": {"Si–N": 3}, "made": {"Si–N": 1}}, "neighbours_Å": "N 2.00, N 2.01, N 2.07, Si 2.38, N 2.40, N 2.91", "guest's_Bader_charge_e": 1.45, "cell's_moment_μB": 2.0, "guest's_Hirshfeld_moment_μB": 1.41, "highest_filled_level": {"over_the_film's_valence_edge_eV": 0.15, "share_on_the_guest": 0.59}, "lowest_empty_level": {"over_the_film's_valence_edge_eV": 1.64, "share_on_the_guest": 0.5}, "atoms_within_3.6_Å_of_the_guest_xyz": "N -0.04 -1.88 -0.67; N -1.82 0.55 -0.66; N 0.79 1.90 0.16; Si -1.70 -1.04 1.30; N 1.72 -0.65 1.55; Si 0.36 -1.51 -2.27; N -0.47 -0.08 -2.87; Si -0.25 2.72 1.37; Si -1.84 0.86 -2.32; Si 1.75 2.23 -1.28; Si 0.71 -1.85 2.44; N 2.06 -1.39 -1.93; Si -2.91 1.20 0.50; Si 2.00 1.07 2.33; Si -0.72 -3.20 0.09; N -1.94 2.45 1.11; N -0.93 -1.37 2.90; N 0.46 1.85 2.76; N 1.86 1.14 -2.62; N -2.22 -2.55 0.59; N -3.03 -0.09 1.61"}, "cell 3": {"from_its_crystal_eV": 4.33, "charge_correction_in_that_eV": 0.79, "film's_bonds_changed": {"broken": {"Si–N": 2}, "made": {"Si–N": 1}}, "neighbours_Å": "N 1.92, N 2.00, N 2.22, N 2.23, Si 2.38, N 2.40, N 2.54", "guest's_Bader_charge_e": 1.73, "cell's_moment_μB": 0, "highest_filled_level": {"over_the_film's_valence_edge_eV": 0.68, "share_on_the_guest": 0.58}, "lowest_empty_level": {"over_the_film's_valence_edge_eV": 2.21, "share_on_the_guest": 0.37}, "atoms_within_3.6_Å_of_the_guest_xyz": "N -1.63 0.99 -0.25; N 1.18 1.23 1.05; N -0.14 -1.05 -1.95; N 1.28 -1.82 0.01; Si -0.26 -2.25 0.71; N -0.27 -1.11 2.12; N 0.13 1.48 -2.06; Si 2.50 1.48 -0.12; Si -1.32 2.19 -1.39; Si 1.46 -1.86 -1.70; Si 0.77 0.13 -3.06; Si -2.89 1.09 0.85; N 3.32 -0.05 0.02; Si 1.39 1.53 2.72; Si 2.94 -1.69 0.63; N 2.30 -0.61 -2.55; Si -1.52 -1.68 -2.72"}, "cell 4": {"from_its_crystal_eV": 3.14, "charge_correction_in_that_eV": 0.81, "film's_bonds_changed": {"broken": {"Si–N": 3}, "made": {"Si–N": 1}}, "neighbours_Å": "N 1.98, N 2.11, N 2.11, N 2.21, Si 2.33, N 2.39, N 2.79", "guest's_Bader_charge_e": 1.51, "cell's_moment_μB": 0.0, "guest's_Hirshfeld_moment_μB": 0.04, "highest_filled_level": {"over_the_film's_valence_edge_eV": 0.56, "share_on_the_guest": 0.56}, "lowest_empty_level": {"over_the_film's_valence_edge_eV": 1.83, "share_on_the_guest": 0.47}, "atoms_within_3.6_Å_of_the_guest_xyz": "N 1.08 -1.39 0.91; N 0.60 0.34 -1.99; N -1.49 -0.20 1.49; N 0.49 2.14 -0.20; Si 1.50 -0.01 1.79; N -0.99 -2.11 -0.55; Si 0.70 -2.55 -0.23; Si -2.25 -1.37 0.51; N -2.04 1.38 -1.31; Si 1.46 1.75 -1.67; Si -1.16 2.64 -0.57; N 1.46 -2.33 -1.78; Si 1.52 -0.89 -2.78; Si -1.22 0.25 3.10; Si -1.74 0.68 -2.89; N 0.55 0.23 3.42; Si 1.16 3.16 1.16; N -3.46 -0.80 -0.54"}}}, "+3": {"mean_from_its_crystal_eV": {"r²SCAN": 5.24, "r²SCAN+rVV10": 5.08, "PBEsol": 4.72}, "mean_from_the_free_atom_eV": {"r²SCAN": -2.69, "r²SCAN+rVV10": -3.28, "PBEsol": -4.42, "HSE06": -2.88, "DD-PBE0": -2.92}, "r²SCAN_lowest_sites": {"cell 1": {"from_its_crystal_eV": 6.1, "charge_correction_in_that_eV": 1.5, "film's_bonds_changed": {"broken": {"Si–N": 8}, "made": {"Si–N": 7}}, "neighbours_Å": "N 2.02, N 2.02, N 2.09, N 2.13, N 2.30, Si 2.43, N 2.47", "guest's_Bader_charge_e": 1.89, "cell's_moment_μB": 1.0, "guest's_Hirshfeld_moment_μB": 0.08, "highest_filled_level": {"over_the_film's_valence_edge_eV": -0.73, "share_on_the_guest": 0.08}, "lowest_empty_level": {"over_the_film's_valence_edge_eV": 0.32, "share_on_the_guest": 0.53}, "atoms_within_3.6_Å_of_the_guest_xyz": "N 1.91 -0.63 0.19; N 0.53 1.01 1.66; N -1.31 0.67 -1.49; N -1.71 -0.46 1.18; N -0.16 -1.60 -1.64; Si 0.91 2.12 -0.75; N 1.39 0.86 -1.85; Si -0.88 -0.46 -2.78; Si 2.65 -0.22 -1.36; Si -0.66 2.01 2.38; Si 2.21 1.61 1.67; N -0.67 -3.02 0.86; Si -0.74 -3.02 -0.85; Si -3.03 0.64 0.93; Si -1.93 -2.13 1.66; N -2.09 2.29 1.22; N 2.39 2.38 0.11; Si -2.96 0.46 -1.89; Si 3.06 -1.12 1.41; N -0.09 3.52 -0.74"}, "cell 2": {"from_its_crystal_eV": 5.46, "charge_correction_in_that_eV": 1.75, "film's_bonds_changed": {"broken": {"Si–N": 3}, "made": {"Si–N": 1}}, "neighbours_Å": "N 1.98, N 1.99, N 2.04, N 2.36, Si 2.45, N 2.56", "guest's_Bader_charge_e": 1.73, "cell's_moment_μB": 1.0, "guest's_Hirshfeld_moment_μB": 0.71, "highest_filled_level": {"over_the_film's_valence_edge_eV": -0.95, "share_on_the_guest": 0.51}, "lowest_empty_level": {"over_the_film's_valence_edge_eV": 0.54, "share_on_the_guest": 0.57}, "atoms_within_3.6_Å_of_the_guest_xyz": "N -1.86 0.52 -0.45; N -0.06 -1.92 -0.53; N 0.74 1.89 0.25; N 1.56 -0.62 1.66; Si -1.73 -1.01 1.41; N -0.43 -0.02 -2.53; Si 0.35 -1.57 -2.13; Si -1.89 0.87 -2.13; N 2.04 -1.36 -1.75; Si 1.74 2.25 -1.15; Si -0.29 2.72 1.50; Si 0.66 -1.86 2.60; Si -2.98 1.22 0.69; N 1.87 1.16 -2.49; Si -0.76 -3.23 0.25; Si 1.95 1.08 2.50; N -1.99 2.47 1.24; N -0.96 -1.35 3.00; N -2.25 -2.52 0.71; N 0.41 1.85 2.90; N -3.05 -0.08 1.78"}, "cell 3": {"from_its_crystal_eV": 5.26, "charge_correction_in_that_eV": 1.82, "film's_bonds_changed": {"broken": {"Si–N": 2}, "made": {"Si–N": 1}}, "neighbours_Å": "N 1.88, N 2.00, N 2.19, N 2.20, Si 2.40, N 2.42, N 2.43", "guest's_Bader_charge_e": 2.01, "cell's_moment_μB": 1.0, "guest's_Hirshfeld_moment_μB": 0.78, "highest_filled_level": {"over_the_film's_valence_edge_eV": -1.01, "share_on_the_guest": 0.48}, "lowest_empty_level": {"over_the_film's_valence_edge_eV": 0.74, "share_on_the_guest": 0.58}, "atoms_within_3.6_Å_of_the_guest_xyz": "N -1.61 0.96 -0.13; N 1.20 1.20 1.06; N 1.26 -1.79 0.06; N -0.13 -1.09 -1.90; Si -0.27 -2.26 0.78; N 0.14 1.42 -1.96; N -0.30 -1.10 2.15; Si -1.33 2.17 -1.32; Si 1.49 -1.92 -1.66; Si 2.56 1.53 -0.04; Si 0.77 0.09 -3.04; Si -2.92 1.09 0.93; N 3.32 -0.03 0.07; N 2.29 -0.62 -2.47; Si 1.39 1.52 2.75; Si 2.93 -1.67 0.68; Si -1.53 -1.71 -2.67"}, "cell 4": {"from_its_crystal_eV": 4.12, "charge_correction_in_that_eV": 1.83, "film's_bonds_changed": {"broken": {"Si–N": 3}, "made": {"Si–N": 1}}, "neighbours_Å": "N 1.98, N 2.02, N 2.07, N 2.15, N 2.39, N 2.72", "guest's_Bader_charge_e": 1.79, "cell's_moment_μB": 1.0, "guest's_Hirshfeld_moment_μB": 0.74, "highest_filled_level": {"over_the_film's_valence_edge_eV": -1.0, "share_on_the_guest": 0.56}, "lowest_empty_level": {"over_the_film's_valence_edge_eV": 0.65, "share_on_the_guest": 0.56}, "atoms_within_3.6_Å_of_the_guest_xyz": "N 1.14 -1.39 0.82; N -1.43 -0.23 1.41; N 0.67 0.25 -1.95; N 0.51 2.08 -0.20; Si 1.55 -0.10 1.81; N -0.95 -2.11 -0.56; N -1.99 1.30 -1.31; Si -2.26 -1.45 0.49; Si 0.73 -2.62 -0.24; Si 1.50 1.70 -1.69; Si -1.15 2.60 -0.60; Si -1.20 0.18 3.07; N 1.48 -2.40 -1.79; Si 1.56 -0.96 -2.79; N 0.57 0.15 3.38; Si -1.76 0.63 -2.92; Si 1.19 3.12 1.15; N -1.89 2.91 0.86"}}}, "+4": {"mean_from_its_crystal_eV": {"r²SCAN": 6.85, "r²SCAN+rVV10": 6.69, "PBEsol": 6.24}, "mean_from_the_free_atom_eV": {"r²SCAN": -1.08, "r²SCAN+rVV10": -1.67, "PBEsol": -2.9, "HSE06": -1.58, "DD-PBE0": -1.62}, "r²SCAN_lowest_sites": {"cell 1": {"from_its_crystal_eV": 6.55, "charge_correction_in_that_eV": 2.81, "film's_bonds_changed": {"broken": {"Si–N": 7}, "made": {"Si–N": 7}}, "neighbours_Å": "N 1.99, N 2.00, N 2.02, N 2.26, N 2.28, Si 2.42, N 2.59", "guest's_Bader_charge_e": 1.84, "cell's_moment_μB": 0, "lowest_empty_level": {"over_the_film's_valence_edge_eV": -0.32, "share_on_the_guest": 0.52}, "atoms_within_3.6_Å_of_the_guest_xyz": "N 0.43 0.84 1.75; N 1.85 -0.69 0.27; N -1.40 0.59 -1.33; N -0.24 -1.65 -1.53; N 1.28 0.79 -1.72; Si 0.88 2.15 -0.68; N -1.93 -0.34 1.69; Si -1.08 1.07 2.46; Si -1.00 -0.54 -2.66; Si 2.60 -0.29 -1.28; Si 2.07 1.55 1.79; Si -0.85 -3.04 -0.70; N -0.80 -2.99 1.02; N 2.32 2.31 0.24; N -2.20 2.21 1.40; Si -3.27 0.66 1.07; Si 2.95 -1.18 1.55; N -0.18 3.49 -0.58; Si -2.07 -2.16 1.89; Si -3.06 0.40 -1.76; Si 1.09 -2.69 -2.08"}, "cell 2": {"from_its_crystal_eV": 7.06, "charge_correction_in_that_eV": 2.6, "film's_bonds_changed": {"broken": {"Si–N": 3}, "made": {"Si–N": 3}}, "neighbours_Å": "N 1.94, N 1.96, N 2.06, N 2.31, N 2.35, Si 2.63", "guest's_Bader_charge_e": 2.04, "cell's_moment_μB": 2.0, "guest's_Hirshfeld_moment_μB": 1.45, "highest_filled_level": {"over_the_film's_valence_edge_eV": -1.53, "share_on_the_guest": 0.54}, "lowest_empty_level": {"over_the_film's_valence_edge_eV": -0.09, "share_on_the_guest": 0.53}, "atoms_within_3.6_Å_of_the_guest_xyz": "N -0.92 -0.39 1.66; N -0.55 1.07 -1.54; N 1.90 0.70 0.37; N 0.23 -2.29 0.20; N -1.88 -1.07 -0.89; Si -0.56 -2.16 -1.40; Si -1.01 -2.18 1.49; Si -2.04 0.30 -2.00; Si 0.45 2.31 -2.15; Si 2.95 0.75 -1.14; Si 2.65 -0.67 1.77; Si 1.93 2.40 1.09; N 0.64 -1.90 -2.63; N 0.37 3.12 1.12; N 1.58 -0.29 3.04; Si -2.25 0.29 2.60; N 2.05 1.65 -2.27; Si -0.07 -0.77 3.45"}, "cell 3": {"from_its_crystal_eV": 7.46, "charge_correction_in_that_eV": 3.08, "film's_bonds_changed": {"broken": {"Si–N": 2}, "made": {"Si–N": 2}}, "neighbours_Å": "N 1.95, N 1.97, N 2.20, N 2.21, N 2.33, N 2.35", "guest's_Bader_charge_e": 2.1, "cell's_moment_μB": 2.0, "guest's_Hirshfeld_moment_μB": 1.41, "highest_filled_level": {"over_the_film's_valence_edge_eV": -1.26, "share_on_the_guest": 0.49}, "lowest_empty_level": {"over_the_film's_valence_edge_eV": 0.21, "share_on_the_guest": 0.54}, "atoms_within_3.6_Å_of_the_guest_xyz": "N 0.35 1.82 -0.62; N -1.57 -1.14 -0.34; N 1.38 -1.71 0.22; N -1.56 0.90 1.27; N 1.69 0.82 1.38; N 0.34 -0.75 -2.20; Si 0.93 2.39 0.90; Si -2.61 -0.40 0.77; Si 2.68 -0.39 0.48; Si 1.06 -2.22 -1.52; Si -1.61 -2.85 -0.33; Si -1.42 -0.90 -2.84; Si -1.91 2.58 0.80; Si -0.38 2.97 -1.70; N -2.47 0.40 -2.46; N -0.48 2.90 1.94; N 3.40 0.07 -0.99"}, "cell 4": {"from_its_crystal_eV": 6.33, "charge_correction_in_that_eV": 3.1, "film's_bonds_changed": {"broken": {"Si–N": 2}, "made": {"Si–N": 1}}, "neighbours_Å": "N 1.95, N 2.03, N 2.06, N 2.15, N 2.34, N 2.56", "guest's_Bader_charge_e": 2.11, "cell's_moment_μB": 2.0, "guest's_Hirshfeld_moment_μB": 1.49, "highest_filled_level": {"over_the_film's_valence_edge_eV": -1.39, "share_on_the_guest": 0.58}, "lowest_empty_level": {"over_the_film's_valence_edge_eV": 0.03, "share_on_the_guest": 0.52}, "atoms_within_3.6_Å_of_the_guest_xyz": "N 1.18 -1.27 0.88; N -1.35 -0.24 1.50; N 0.78 0.26 -1.89; N 0.64 2.05 -0.09; N -0.86 -2.12 -0.48; N -1.85 1.28 -1.23; Si -2.18 -1.46 0.58; Si 0.84 -2.59 -0.16; Si -1.02 2.60 -0.52; Si 1.61 1.71 -1.61; Si 1.80 -0.91 2.39; Si 1.68 -0.96 -2.69; N 1.60 -2.39 -1.69; Si -1.10 0.20 3.15; Si -1.66 0.64 -2.86; N -3.35 -0.86 -0.48; N 0.68 0.15 3.46; N -1.79 2.92 0.92"}}}}, "doubts": ["Some of these results are doubtful; see the notes after them."], "notes_on_the_results": {"doubts": ["No lower charge than the stablest was tried.", "At charge 0 in cell 1, the guest binds to or undoes a flaw of the cell's own (N with 2 bonds, N with 4 bonds), which may hold some of the charge, and may be rarer in a real film.", "At charge 0 in cell 2, the guest binds to or undoes a flaw of the cell's own (N with 2 bonds, N with 4 bonds), which may hold some of the charge, and may be rarer in a real film.", "At charge 0 in cell 3, the guest binds to or undoes a flaw of the cell's own (N with 2 bonds, N with 4 bonds), which may hold some of the charge, and may be rarer in a real film.", "At charge 0 in cell 4, the guest binds to or undoes a flaw of the cell's own (N with 2 bonds, N with 4 bonds, Si with 5 bonds), which may hold some of the charge, and may be rarer in a real film.", "At charge 0 in cell 4, the film ends 0.29 eV lower in r²SCAN once the guest is taken out again, and that gain isn't counted.", "At charge +1 in cell 1, the guest binds to or undoes a flaw of the cell's own (N with 2 bonds, N with 4 bonds, Si with 5 bonds), which may hold some of the charge, and may be rarer in a real film.", "At charge +1 in cell 1, the film ends 0.45 eV lower in r²SCAN once the guest is taken out again, and that gain isn't counted.", "At charge +1 in cell 2, the guest binds to or undoes a flaw of the cell's own (Si with 5 bonds), which may hold some of the charge, and may be rarer in a real film.", "At charge +1 in cell 3, the guest binds to or undoes a flaw of the cell's own (N with 2 bonds), which may hold some of the charge, and may be rarer in a real film.", "At charge +1 in cell 4, the guest binds to or undoes a flaw of the cell's own (N with 2 bonds, N with 4 bonds, Si with 5 bonds), which may hold some of the charge, and may be rarer in a real film.", "At charge +1 in cell 4, the film ends 0.29 eV lower in r²SCAN once the guest is taken out again, and that gain isn't counted.", "At charge +2 in cell 1, the guest binds to or undoes a flaw of the cell's own (N with 2 bonds, N with 4 bonds, Si with 5 bonds), which may hold some of the charge, and may be rarer in a real film.", "At charge +2 in cell 1, the film ends 0.45 eV lower in r²SCAN once the guest is taken out again, and that gain isn't counted.", "At charge +2 in cell 2, the guest binds to or undoes a flaw of the cell's own (Si with 5 bonds), which may hold some of the charge, and may be rarer in a real film.", "At charge +2 in cell 3, the guest binds to or undoes a flaw of the cell's own (N with 2 bonds), which may hold some of the charge, and may be rarer in a real film.", "At charge +2 in cell 4, the guest binds to or undoes a flaw of the cell's own (N with 2 bonds, N with 4 bonds, Si with 5 bonds), which may hold some of the charge, and may be rarer in a real film.", "At charge +3 in cell 1, the guest binds to or undoes a flaw of the cell's own (N with 2 bonds, N with 4 bonds, Si with 5 bonds), which may hold some of the charge, and may be rarer in a real film.", "At charge +3 in cell 1, the film ends 0.45 eV lower in r²SCAN once the guest is taken out again, and that gain isn't counted.", "At charge +3 in cell 2, the guest binds to or undoes a flaw of the cell's own (Si with 5 bonds), which may hold some of the charge, and may be rarer in a real film.", "At charge +3 in cell 3, the guest binds to or undoes a flaw of the cell's own (N with 2 bonds), which may hold some of the charge, and may be rarer in a real film.", "At charge +3 in cell 4, the guest binds to or undoes a flaw of the cell's own (N with 2 bonds, N with 4 bonds, Si with 5 bonds), which may hold some of the charge, and may be rarer in a real film.", "At charge +4 in cell 1, the guest binds to or undoes a flaw of the cell's own (N with 2 bonds, N with 4 bonds, Si with 5 bonds), which may hold some of the charge, and may be rarer in a real film.", "At charge +4 in cell 1, the film ends 0.45 eV lower in r²SCAN once the guest is taken out again, and that gain isn't counted.", "At charge +4 in cell 2, the guest binds to or undoes a flaw of the cell's own (N with 2 bonds, N with 4 bonds), which may hold some of the charge, and may be rarer in a real film.", "At charge +4 in cell 3, the guest binds to or undoes a flaw of the cell's own (N with 2 bonds), which may hold some of the charge, and may be rarer in a real film.", "At charge +4 in cell 4, the guest binds to or undoes a flaw of the cell's own (N with 2 bonds, Si with 5 bonds), which may hold some of the charge, and may be rarer in a real film."]}, "run_times": ["the guest's starting places, by geometry alone, 4 runs: 9 to 10 s each on 4 vCPUs (AMD EPYC).", "relaxations with a learned potential, and not DFT, 40 runs (113 atoms): 4 to 38 s each on one shared H100.", "relaxations at each charge, in r²SCAN at the searches' cutoff, in our DFT code, 4 runs (113 atoms): 210 to 270 s each on one H100.", "single points in r²SCAN, then r²SCAN+rVV10, then PBEsol, with the search for lower states, in our DFT code, 24 runs (112 to 113 atoms): 47 to 629 s each on 8 vCPUs (AMD EPYC, AMD EPYC 9755, Intel Xeon).", "single points in HSE06, then DD-PBE0, with the search for lower states, in our DFT code, 4 runs (112 atoms): 13 to 22 s each on one H200.", "relaxations at each charge, in r²SCAN at the searches' cutoff, in our DFT code, 2 runs (113 atoms): 1,048 to 3,012 s each on 4 vCPUs (AMD EPYC 9755).", "single points in HSE06, then DD-PBE0, with the search for lower states, in our DFT code, 20 runs (113 atoms): 22 to 52 s each on one H100.", "relaxations of the film with the guest taken out, in r²SCAN at the searches' cutoff, in our DFT code, 4 runs (112 atoms): 288 to 620 s each on 4 vCPUs (AMD EPYC 9755).", "single points in r²SCAN, with the search for lower states, in our DFT code, 4 runs (112 atoms): 60 to 189 s each on 8 vCPUs (AMD EPYC 9755).", "the free atom in r²SCAN, in our DFT code (1 atoms): 44 s on 8 vCPUs (AMD EPYC).", "the free atom in r²SCAN+rVV10, in our DFT code (1 atoms): 45 s on 8 vCPUs (AMD EPYC).", "the free atom in PBEsol, in our DFT code (1 atoms): 18 s on 8 vCPUs (AMD EPYC).", "the free atom in HSE06, in our DFT code (1 atoms): 46 s on 8 vCPUs (AMD EPYC).", "the free atom in DD-PBE0, in our DFT code (1 atoms): 94 s on 8 vCPUs (Intel Xeon).", "the guest's own crystal, relaxed in r²SCAN, in our DFT code (1 atoms): 10 s on 8 vCPUs (AMD EPYC).", "the guest's own crystal, relaxed in r²SCAN+rVV10, in our DFT code (1 atoms): 9 s on 8 vCPUs (AMD EPYC).", "the guest's own crystal, relaxed in PBEsol, in our DFT code (1 atoms): 8 s on 8 vCPUs (AMD EPYC)."]}